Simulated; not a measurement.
{"formula": "MgAl2Se4", "space_group": "I-42m", "property": "lattice thermal conductivity", "of": {"temperature_K": 600}, "method": {"name": "the phonons' Boltzmann equation with three-phonon, four-phonon and isotope scattering, and wave-like tunnelling between branches, on forces from r²SCAN+rVV10", "program": "The DFT code, phono3py 4.13 and FourPhonon 1.3, with our own scripts for the force constants", "known_error": "In our test of r²SCAN near 300 K on 44 crystals that are bonded in three dimensions, it lay typically 13% above single crystals' measured values and 50% above polycrystals', and one in ten was off by a factor of 2."}, "notes": ["The crystal is taken as perfectly ordered, and any mixing of its elements on one kind of site, as in a solid solution, would usually lower the conductivity, and greatly if their masses differ widely.", "The conductivity is a mean over directions, for the perfect lattice as it is at 0 K, whether or not that survives to this temperature.", "The force constants were fitted to the forces in 148 randomly displaced supercells, with Born charges found by perturbation theory with r²SCAN.", "The strongest bonds set the cubic forces' share, which says little of a loosely held atom.", "The carriers' medians are weighted by the heat that each mode carries, and that of the free path needn't be the product of the other two. These medians follow whichever modes still carry the heat, so more scattering can raise them.", "The carriers' speed along a direction is only its part that way, and the figures that name no direction are of the mean.", "Branches are counted from the lowest at each wavevector.", "The phonons' mesh has 1,690 wavevectors, and a listed mode's share of the heat is that of all its equivalent wavevectors together. The modes nearest Γ also stand for the longer waves that the mesh misses, so their shares, and those of the lowest frequencies, depend on the mesh. The four-phonon rates are sampled at random, so the lifetime and share of a mode that is scattered mostly that way can be far off.", "Tunnelling between branches is in the conductivity, and is left out of the shares of the heat and of the medians.", "Wavevectors q are in the reciprocal axes of the conventional cell.", "The remaining notes are on the crystal's structure and ground state.", "The gap in r²SCAN+rVV10 is typically 20 to 30% too narrow, by our tests."], "caution": "The crystal's structure or ground state is in some doubt; see the notes after the results.", "values": {"conductivity_W_per_m_K": 5.8, "conductivity_by_axis_W_per_m_K": {"a": 7.0, "b": 7.0, "c": 3.3}, "isotopically_pure_conductivity_W_per_m_K": 5.9, "conductivity_in_100_nm_grains_W_per_m_K": 4.0, "conductivity_by_axis_within_one_100_nm_grain_W_per_m_K": {"a": 5.0, "b": 5.0, "c": 2.0}, "frequency_below_which_heat_is_carried_in_100_nm_grains_cm-1": {"50%": 64, "90%": 118}, "percent_of_heat_by_the_lowest_three_branches_in_100_nm_grains": 65, "lattice_thermal_diffusivity_mm2_per_s": 3.6, "isochoric_heat_capacity_MJ_per_m3_K": 1.62, "heat_carriers": {"median_free_path_nm": 33, "median_speed_km_per_s": 2.3, "median_lifetime_ps": 13, "percent_of_heat_capacity_that_carries_half_the_heat": 2.4}, "heat_carriers_along_the_best_direction": {"median_speed_km_per_s": 1.8, "median_lifetime_ps": 11, "percent_of_heat_capacity_that_carries_half_the_heat": 1.9}, "heat_carriers_along_the_worst_direction": {"median_speed_km_per_s": 1.7, "median_lifetime_ps": 23, "percent_of_heat_capacity_that_carries_half_the_heat": 0.4}, "frequency_below_which_heat_is_carried_cm-1": {"50%": 53, "90%": 110}, "percent_of_heat_by_frequency_cm-1": {"0 to 20": 11, "20 to 40": 23, "40 to 60": 25, "60 to 80": 15, "80 to 100": 12, "100 to 120": 8, "120 to 140": 2, "over 140": 5}, "percent_of_heat_by_branch": {"1": 25, "2": 27, "3": 22, "4": 5, "5": 4, "6": 5, "7 to 21": 12}, "modes_that_carry_the_most_heat": [{"branch": 3, "at": "q = (1/13, 0, 0)", "equivalent_wavevectors": 4, "frequency_cm-1": 20, "speed_km_per_s": 4.1, "lifetime_ps": 78, "percent_of_heat": 2.2}, {"branch": 3, "at": "q = (1/13, 0, 1/5)", "equivalent_wavevectors": 8, "frequency_cm-1": 30, "speed_km_per_s": 3.9, "lifetime_ps": 41, "percent_of_heat": 2.1}, {"branch": 2, "at": "q = (1/13, 0, 0)", "equivalent_wavevectors": 4, "frequency_cm-1": 16, "speed_km_per_s": 3.3, "lifetime_ps": 110, "percent_of_heat": 1.9}, {"branch": 1, "at": "q = (1/13, 0, 0)", "equivalent_wavevectors": 4, "frequency_cm-1": 11, "speed_km_per_s": 2.4, "lifetime_ps": 190, "percent_of_heat": 1.9}, {"branch": 2, "at": "q = (1/13, 0, 1/5)", "equivalent_wavevectors": 8, "frequency_cm-1": 22, "speed_km_per_s": 3.2, "lifetime_ps": 52, "percent_of_heat": 1.8}, {"branch": 1, "at": "q = (1/13, 0, 1/5)", "equivalent_wavevectors": 8, "frequency_cm-1": 15, "speed_km_per_s": 2.1, "lifetime_ps": 94, "percent_of_heat": 1.4}, {"branch": 1, "at": "q = (2/13, 1/13, 0)", "equivalent_wavevectors": 8, "frequency_cm-1": 22, "speed_km_per_s": 3.7, "lifetime_ps": 39, "percent_of_heat": 1.3}, {"branch": 3, "at": "q = (0, 0, 1/5)", "equivalent_wavevectors": 2, "frequency_cm-1": 22, "speed_km_per_s": 3.8, "lifetime_ps": 78, "percent_of_heat": 1.2}], "heat_capacity_weighted_anharmonic_linewidth_percent_of_frequency": 1.8, "cubic_forces_at_classical_thermal_displacements_percent_of_harmonic": 25, "four_phonon_percent_of_heat_carrying_phonons_scattering": 16, "tunnelling_percent_of_conductivity": 3}, "structure": {"cell": {"a": 5.442, "c": 11.75}, "sites": [["Mg", "2a", 0, 0, 0], ["Al", "4d", 0, 0.5, 0.25], ["Se", "8i", 0.231, 0.231, 0.3725]], "relaxed_in": "r²SCAN+rVV10", "starting_structure": "a calculated one from the Alexandria database"}, "ground_state": {"method": "r²SCAN+rVV10", "program": "dft", "energy_above_hull_meV_per_atom": 18, "magnetic_order": "none"}, "notes_on_the_results": {"notes": ["The conductivity would be 20% higher without four-phonon scattering, and 3% lower in the relaxation-time approximation.", "Our own correction for the longest sound waves, which phono3py's mesh samples poorly, gives 7% of the conductivity.", "The grains' walls are taken to scatter every phonon. The conductivity in grains includes 0.15 W/(m K) of tunnelling, which was calculated again with the walls' scattering added to the modes' widths. The values by axis within one grain include tunnelling.", "By the fitted force constants, the lowest optical mode at Γ is 93 cm⁻¹, moving the atoms mostly perpendicular to c, with 82% of its kinetic energy on Se and 11% on Al; and the lowest mode of the waves that double the cell, at the zone-boundary point q = (0, 0, 1), is 51 cm⁻¹, moving the atoms mostly perpendicular to c, with 80% of its kinetic energy on Se and 15% on Al. A mode can be low because its atoms are heavy, so these shares needn't show which atom is held most loosely.", "A separate calculation of its harmonic spectrum, by frozen waves, found no imaginary mode at its own wavevectors.", "The remaining notes are on the crystal's structure and ground state.", "The crystal lies 18 meV per atom above another structure of this formula, one built by analogy with a form of ZnAl₂Se₄, in space group I-4."]}, "run_times": {"this_property": ["Drawing of randomly displaced supercells: 1 s on 4 vCPUs (AMD EPYC).", "r²SCAN+rVV10 single point, 134 runs: from 5 s (28 atoms, 12 k-points) to 41 s (35 atoms, 12 k-points) on 16 vCPUs, summing to 23 min.", "r²SCAN+rVV10 single point, 18 runs: from 8 s (21 atoms, 12 k-points) to 42 s (28 atoms, 9 k-points) on 4 vCPUs, summing to 5.1 min.", "r²SCAN DFPT permittivity and Born charges with their ground state (7 atoms, 75 k-points, further k-points of its own for the field's response): 17 s on 4 vCPUs (AMD EPYC).", "phono3py and FourPhonon, phonon Boltzmann transport with three-phonon scattering and randomly sampled four-phonon processes, after a fit of force constants to given forces (7 atoms, 1,690 three-phonon q-points): 4.1 min on 16 vCPUs (AMD EPYC).", "Together these used 7.7 vCPU-hours."]}}